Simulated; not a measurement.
{"formula": "ZnTe", "space_group": "F-43m", "property": "point defect", "of": {"defect": "Tb on Zn's site"}, "method": {"name": "HSE06 supercell at one k-point, with the atoms held where r²SCAN+rVV10 left them after a search in PBEsol, and corrected for its size, with the 4f electrons of Tb held in the core, as many as Tb³⁺ has", "program": "VASP 6.6.1, with our DFT code for the band gap and the permittivities, and pydefect 0.10.1 for the correction", "known_error": "This sort of defect wasn't checked systematically, but donors' levels deeper than 0.1 eV were 0.3 eV from measured ones on average, and anion vacancies' 0.5 eV; any level at which the 4f shell of Tb gains or loses an electron is missing, and so is any charge that needs one."}, "notes": ["Charges from +1 to −3 were calculated, in a supercell of 54 atoms whose images lie 12.9 Å apart. There, at one mean-value k-point, away from Γ, VASP relaxed 19 defect structures with PBEsol, and then, with r²SCAN+rVV10, the best at each charge that the defect held. A relaxation stops, often at its first step in the second functional, once it is predicted to gain under 4 meV more in the first or 8 meV in the second, and that gain is counted. One that runs out of steps may have up to 50 meV left. The size correction (after Kumagai and Oba) uses a static permittivity of 10.3.", "The 4f electrons of Tb are held in the core, so any band edge, level or trapping that they would bring is left out.", "This Tb has its usual valence at a charge of +1, so at −1 the last electrons may be trapped on the host's atoms beside it. Only the nearest neighbours are listed, so longer bonds may be left out.", "The remaining notes are on the crystal's structure and ground state.", "The gap in r²SCAN+rVV10 is typically 20 to 30% too narrow, by our tests.", "With spin–orbit coupling a gap in r²SCAN+rVV10 is usually too narrow, so it needn't be nearer the real one than the gap without."], "values": {"host_band_gap_eV": 2.32, "stable_charges": [1, -1], "transition_levels": [{"charges": "+1/-1", "above_valence_band_eV": 2.15, "below_conduction_band_eV": 0.17}]}, "structure": {"cell": {"a": 6.082}, "sites": [["Zn", "4a", 0, 0, 0], ["Te", "4c", 0.25, 0.25, 0.25]], "relaxed_in": "r²SCAN+rVV10", "starting_structure": "a calculated one from the Materials Project"}, "ground_state": {"method": "r²SCAN+rVV10", "program": "our DFT code", "energy_above_hull_meV_per_atom": 0, "magnetic_order": "none"}, "notes_on_the_results": {"notes": ["VASP then ran HSE06 on four of the defect's structures and on the perfect cell, with the atoms held. Those are the states that were stable in r²SCAN or might become so, and the hybrid hasn't tested any other charge. The valence-band top is the perfect cell's highest level, moved by r²SCAN's step from its k-point to the true top, and the gap of 2.3 eV is HSE06's by our DFT code. These values leave out spin–orbit coupling, which narrows the ground state's gap by 0.28 eV.", "As the Fermi level rises through the gap, the defect's charge goes from +1 to −1. (+1/−1) lies 2.15 eV above the valence-band top and 0.17 eV below the conduction-band bottom. It takes more than one electron at once (negative U), and there the charge 0 lies 0.15 eV higher by a hydrogen-like estimate.", "Counting from the valence-band top, the study from r²SCAN+rVV10's energies, in the same gap, has (+1/−1) at 2.01 eV.", "At a charge of +1, it has 4 Te at 2.89 to 2.92 Å, where Zn had 4 Te at 2.63 Å. At a charge of −1, it has 1 Zn at 2.79 Å and 4 Te at 2.89 to 2.99 Å, where Zn had 4 Te at 2.63 Å, and lies 0.3 Å off the site, and one Zn atom has moved 1.9 Å towards the defect's site.", "The remaining notes are on the crystal's structure and ground state.", "The crystal's relaxation began in space group P3_1 with 6 atoms in the primitive cell, and ended within 0.03 Å of the higher symmetry of space group F-43m."]}, "run_times": {"this_property": ["Our DFT code, r²SCAN single point, 2 runs (2 atoms): 4 s (6×6×6 k-mesh) and 6 s (9×9×9 k-mesh) on 4 vCPUs.", "Our DFT code, r²SCAN single point with band energies, 3 runs (2 atoms): from 5 s (7×7×7 k-mesh, bands at 4 k-points) to 7 s (6×6×6 k-mesh, bands at 45 k-points) on 4 vCPUs (AMD EPYC), summing to 18 s.", "Our DFT code, HSE06 single point with band energies (2 atoms, 6×6×6 k-mesh, bands at 3 k-points): 13 s on 16 vCPUs (AMD EPYC).", "Our DFT code, r²SCAN DFPT Γ-point phonons, permittivity and Born charges with their ground state (2 atoms, 7×7×7 k-mesh, further k-points of its own for the field's response): 16 s on 4 vCPUs (AMD EPYC).", "pydefect, finite-size charge corrections, 28 runs: 2 to 4 s each on 4 vCPUs, summing to 65 s.", "Its runs, timed or not, include those on the perfect crystal, and the semilocal search for the defect's structures."]}}